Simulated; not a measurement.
{"formula": "TbHo3S6", "space_group": "P2_1/m", "property": "point defect", "of": {"defect": "interstitial H"}, "method": {"name": "r²SCAN supercell at one k-point, searched from several starting structures in PBEsol, corrected for its size, and set against HSE06's band edges", "program": "VASP 6.6.1, with our DFT code for the band edges and the permittivity, and pydefect 0.10.1 for the correction", "known_error": "Hydrogen's levels were 0.07 eV from measured ones on average in eight semiconductors; formation energies were 0.5 eV off for Schottky and Frenkel pairs, nearly all in halides, and a like calculation of neutral oxygen vacancies was 0.8 eV off."}, "notes": ["Charges from +1 to −1 were calculated, in a supercell of 60 atoms whose images lie 11.0 Å apart. There, at one mean-value k-point, away from Γ, VASP relaxed eleven defect structures with PBEsol, and then, with r²SCAN, the best at each charge that the defect held. A relaxation stops, often at its first step in the second functional, once it is predicted to gain under 4 meV more in the first or 8 meV in the second, and that gain is counted. One that runs out of steps may have up to 50 meV left. The size correction (after Kumagai and Oba) uses a static permittivity of 14.6 to 17.7 by axis.", "H₂ is taken as no richer than at 1000 K and 1 bar, and all else is at 0 K. Steam and hydrogen's other gaseous compounds are counted only as solids at 0 K, so in a crystal that hydrogen reduces easily the true formation energy is higher.", "Only its likeliest places were calculated, so a lower one may have been missed. Only the nearest neighbours are listed, so longer bonds may be left out.", "The remaining notes are on the crystal's structure and ground state.", "Tb and Ho are calculated as trivalent, with their 4f electrons held in the core, so those moments and levels are left out. Their PAW files are pslibrary's, regenerated with an added f projector that was set by agreement with VASP.", "The gap in r²SCAN is typically 20 to 30% too narrow, by our tests."], "values": {"host_band_gap_eV": 1.9, "stable_charges": [1, -1], "transition_levels": [{"charges": "+1/-1", "above_valence_band_eV": 1.53, "below_conduction_band_eV": 0.36}], "formation_energy_with_fermi_level_at_valence_band_top_eV": {"+1": 0.2, "-1": 3.27}, "formation_energy_with_fermi_level_in_mid_gap_eV": 1.15, "growth_for_these_energies": {"favours_the_defect": "most", "chemical_potentials_from_elements_at_0_K_eV": {"H": -0.71}, "in_equilibrium_with": ["H₂ gas at 1000 K and 1 bar"]}}, "structure": {"cell": {"a": 10.966, "b": 3.925, "c": 11.233, "beta": 108.77}, "sites": [["Tb", "2e", 0.0452, 0.25, 0.1913], ["Ho", "2e", 0.1611, 0.25, 0.5843], ["Ho", "2e", 0.4343, 0.25, 0.3317], ["Ho", "2e", 0.682, 0.25, 0.0032], ["S", "2e", 0.1122, 0.25, 0.9626], ["S", "2e", 0.3973, 0.25, 0.5623], ["S", "2e", 0.4774, 0.25, 0.1127], ["S", "2e", 0.7433, 0.25, 0.7757], ["S", "2e", 0.8077, 0.25, 0.2509], ["S", "2e", 0.9184, 0.25, 0.5975]], "relaxed_in": "r²SCAN", "starting_structure": "a calculated one from the Alexandria database"}, "ground_state": {"method": "r²SCAN", "program": "our DFT code", "energy_above_hull_meV_per_atom": 3, "magnetic_order_without_4f_moments": "none"}, "notes_on_the_results": {"notes": ["Aligned by the mean electrostatic potential, HSE06's valence-band top lies 0.36 eV below r²SCAN's, and its conduction-band bottom 0.10 eV above r²SCAN's, whose gap is 1.44 eV with the supercell's settings. The 4f electrons of Tb and Ho are held in the core, so any band edge, level or trapping that they would bring is left out. Unless it is said below, a deep level stays put while those edges move, so its depth changes by that edge's shift.", "The level (+1/−1) takes more than one electron at once (negative U), and there the charge 0 lies 0.32 eV higher by a hydrogen-like estimate.", "At a charge of +1, it has 1 S at 1.44 Å. At a charge of −1, it has 2 Ho at 2.03 Å."]}, "run_times": {"this_property": ["Our DFT code, r²SCAN single point (20 atoms, 24 k-points): 16 s on 4 vCPUs (Intel Xeon).", "Our DFT code, HSE06 single point (20 atoms, 48 k-points): 2.0 min on 32 vCPUs (Intel Xeon).", "Our DFT code, r²SCAN single point with band energies (20 atoms, 48 k-points, bands at 4 k-points): 31 s on 4 vCPUs (Intel Xeon).", "Our DFT code, r²SCAN DFPT Γ-point phonons, permittivity and Born charges with their ground state (20 atoms, 48 k-points, 336-point k-mesh for the field's response in a reduced basis): 26 min on 16 vCPUs (Intel Xeon).", "pydefect, finite-size charge corrections, 11 runs: 2 s each on 4 vCPUs, summing to 22 s.", "Its runs, timed or not, include those on the perfect crystal, and any on an element, but not those behind its hull of competing phases."]}}